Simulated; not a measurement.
{"formula": "Sc2Ta4Al3C3", "space_group": "C2/c", "property": "orbital make-up of the electronic states", "method": {"name": "r²SCAN, with Löwdin's projections of the states", "program": "our DFT code", "known_error": "In our tests on 61 crystals, our DFT code and VASP agreed within 0.05 eV on a centre and 1 point on a share nine times in ten, but another choice of orbitals often changes a share by 10 to 60% of itself, and typically moves a centre by 0.1 eV, or by 0.3 for an early metal's d and 0.7 for a metal's p."}, "notes": ["Our DFT code projects the states on free atoms' orbitals, made orthogonal by Löwdin's method, and our own script averages over energy, so counts and shares are approximate.", "A shell's centre is the mean energy of the middle 80% of its filled states, over all its element's atoms, and its marks are the means around their 10% and 90% points. Its count includes its share of the bonds, so a formally empty shell has one too.", "Energies are from the Fermi level, and states are counted down to −17 eV. A shell may have gaps between its marks, so its centre is a mean and needn't be a level. Weight in a distant band can pull a mark far out, and the centre too.", "Densities of states are of both spins, and are converged to about 5%, except beside narrow peaks and in dips. Those at the Fermi level are averaged over about 0.1 eV, so beside a steep edge they take in its tail.", "The rest of the states lies in shells that aren't named, such as most elements' outer s, or in no orbital, as between the atoms. Most metals' empty p shells aren't projected on, so their neighbours' counts and shares take in part of that weight.", "The d shell of Sc is wide enough to take in part of the neighbours' states, so its weight in the filled states and at the Fermi level can be too high.", "These states are calculated without spin–orbit coupling, which would split Ta 5d."], "values": {"filled_shells": {"Sc 3d": {"electrons_per_atom": 1.8, "centre_eV": -2.46, "lower_mark_eV": -7.2, "upper_mark_eV": -0.4}, "Ta 5d": {"electrons_per_atom": 3.9, "centre_eV": -3.31, "lower_mark_eV": null, "upper_mark_eV": -0.8}, "Al 3p": {"electrons_per_atom": 2.4, "centre_eV": -3.27, "lower_mark_eV": -7.1, "upper_mark_eV": -1.2}, "C 2p": {"electrons_per_atom": 3.3, "centre_eV": -4.33, "lower_mark_eV": -6.0, "upper_mark_eV": -2.6}}, "states_at_the_fermi_level_per_eV_per_atom": 0.56, "mean_states_per_eV_per_atom_in_ranges_from_the_fermi_level": {"−1.5 to 0 eV": 0.34, "−0.3 to 0 eV": 0.37, "0 to 0.3 eV": 0.48, "0 to 1.5 eV": 0.45}, "shares_at_the_fermi_level_percent": {"Ta 5d": 48, "Sc 3d": 28, "Al 3p": 11, "C 2p": 5, "the rest": 9}, "states_at_the_fermi_level_per_eV_per_atom_of_its_element": {"Sc 3d": 0.94, "Ta 5d": 0.79, "Al 3p": 0.24, "C 2p": 0.1}}, "structure": {"cell": {"a": 9.511, "b": 5.486, "c": 14.339, "beta": 103.19}, "sites": [["Sc", "8f", 0.0444, 0.0799, 0.8975], ["Ta", "8f", 0.1113, 0.4075, 0.0821], ["Ta", "8f", 0.2265, 0.4206, 0.418], ["Al", "4e", 0, 0.4407, 0.25], ["Al", "8f", 0.2372, 0.1513, 0.2514], ["C", "4c", 0.25, 0.25, 0], ["C", "8f", 0.0847, 0.2538, 0.4999]], "relaxed_in": "r²SCAN", "starting_structure": "a calculated one from the Open Quantum Materials Database"}, "ground_state": {"method": "r²SCAN", "program": "our DFT code", "energy_above_hull_meV_per_atom": 0, "magnetic_order": "none"}, "notes_on_the_results": {"notes": ["Part of Ta 5d lies far down, among the s bands, which pull its lower mark down to −8.0 eV, so that isn't given as a value.", "Within 1.5 eV of the Fermi level the density of states, per eV and atom and averaged over about 0.1 eV, is highest (0.62) at +0.85 eV. Within 1.5 eV of the Fermi level it is lowest (0.23) at −0.30 eV."]}, "run_times": {"this_property": ["Our DFT code, r²SCAN single point with density of states (24 atoms, 8×8×8 k-mesh, 14×14×14 k-mesh for the density of states): 4.3 min on 16 vCPUs (AMD EPYC)."]}}